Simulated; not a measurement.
{"formula": "CrMnZn", "space_group": "Imm2", "property": "plasma frequency and Fermi velocity", "method": {"name": "r²SCAN", "program": "The DFT code and BoltzTraP2 26.3.1", "known_error": "In our tests on 28 metals, its plasma frequencies missed the measured ones by 13% in the median and were mostly too high, most of all in the magnets Fe and FeSn, at 1.7 and 2.6 times the measured."}, "notes": ["BoltzTraP2 interpolated the bands from 766 irreducible k-points. The sums over the Fermi surface are at 300 K, without spin–orbit coupling. The plasma frequency is Drude's, unscreened. All electrons are taken to have one mean free path λ, which isn't calculated. Correlations that make electrons heavier are left out.", "These are the figures of the magnetic order that is given, and can change much with that order.", "The remaining notes are on the crystal's structure and ground state.", "r²SCAN can give a metal moments that are too large, or that the real one lacks, and can choose the wrong order.", "r²SCAN's large moments on Cr or Mn made several metals' volumes over 5% too large in our tests."], "values": {"plasma_frequency_eV": 3.52, "rms_fermi_velocity_1e5_m_per_s": 4.83, "resistivity_times_mean_free_path_1e-16_ohm_m2": 21.8, "lowest_plasma_frequency_eV": 1.14, "highest_plasma_frequency_eV": 4.93, "resistivity_times_mean_free_path_along_best_axis_1e-16_ohm_m2": 10.3, "resistivity_times_mean_free_path_along_worst_axis_1e-16_ohm_m2": 224, "spin_polarisation_of_current_percent": 42}, "structure": {"cell": {"a": 3.05, "b": 3.366, "c": 8.322}, "sites": [["Cr", "2a", 0, 0, 0], ["Mn", "2a", 0, 0, 0.3415], ["Zn", "2a", 0, 0, 0.6714]], "relaxed_in": "r²SCAN", "starting_structure": "a calculated one from the Alexandria database"}, "ground_state": {"method": "r²SCAN", "program": "dft", "energy_above_hull_meV_per_atom": 0, "magnetic_order": "ferrimagnetic"}, "notes_on_the_results": {"notes": ["The plasma frequency is 4.93 eV along b, 3.39 along a and 1.14 along c, with a root mean square of 3.52.", "The resistivity times λ is 10.3 × 10⁻¹⁶ Ω m² along b, 28.0 along a and 224 along c, with a harmonic mean of 21.8.", "The mean plasma frequency is 2.97 eV for the majority spin and 1.89 eV for the minority spin, which add in squares. In these sums the two spins have 0.09 and 0.19 states per eV and atom, with root-mean-square velocities of 7.12 and 3.16 × 10⁵ m/s. With one relaxation time, the current's spin polarisation is 42%, in favour of the majority spin."]}, "run_times": {"this_property": ["r²SCAN single point with band energies, 3 runs (3 atoms, 5,400 k-points, spin-polarised): from 14 s (bands at 766 k-points) to 34 s (bands at 320 k-points) on 16 vCPUs, summing to 75 s.", "BoltzTraP2, band interpolation and Boltzmann transport, 2 runs (3 atoms, 3 bands): 9 s (258 irreducible k-points) and 12 s (766 irreducible k-points) on 4 vCPUs (AMD EPYC).", "Together these used 21 vCPU-minutes."]}}